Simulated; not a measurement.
{"formula": "CaSn2Te3", "space_group": "P-3m1", "property": "spin–orbit splittings at the band edges", "method": {"name": "r²SCAN with spin–orbit coupling", "program": "dft", "known_error": "In our tests on 11 semiconductors with no atom heavier than tellurium, r²SCAN's split-off energies were typically 5% under the measured ones (in Carrier and Wei, arXiv:cond-mat/0403409), while its gaps are usually too narrow, and its spin splittings have had only one test against measurement (Sakano et al., arXiv:1205.3005)."}, "notes": ["The bands, and so the gap, were made self-consistent with spin–orbit coupling, with no atom moved.", "The crystal has an inversion, which with time reversal keeps every level twofold, so no band's spins are split.", "The remaining notes are on the crystal's structure and ground state.", "Without spin–orbit coupling, a narrow gap in r²SCAN+rVV10 of a compound of Sb, Te, Hg or Tl can be too wide as well as too narrow.", "With spin–orbit coupling a gap in r²SCAN+rVV10 is usually too narrow, so it needn't be nearer the real one than the gap without."], "values": {"r²SCAN_gap_without_the_coupling_eV": 0.78, "r²SCAN_gap_with_the_coupling_eV": 0.54, "valence_top_at": "Γ", "conduction_bottom_at": "Γ", "valence_spin_splitting_meV": 0, "valence_spin_splitting_coefficient_α_eV_Å": 0, "conduction_split_off_energy_eV": 0.43, "conduction_spin_splitting_meV": 0, "conduction_spin_splitting_coefficient_α_eV_Å": 0}, "structure": {"cell": {"a": 4.492, "c": 11.07}, "sites": [["Ca", "1a", 0, 0, 0], ["Sn", "2d", "1/3", "2/3", 0.3353], ["Te", "1b", 0, 0, 0.5], ["Te", "2d", "1/3", "2/3", 0.8336]], "relaxed_in": "r²SCAN+rVV10", "starting_structure": "a calculated one from the Open Quantum Materials Database"}, "ground_state": {"method": "r²SCAN+rVV10", "program": "dft", "energy_above_hull_meV_per_atom": 41, "magnetic_order": "none"}, "notes_on_the_results": {"notes": ["Without the coupling, the conduction edge at Γ has three levels within 181 meV. With it, the second pair of levels there lies 388 meV higher than the first, and the third 531 meV higher. That fits one threefold level which the crystal field has split, with a split-off energy of 433 meV, though the levels' orbitals weren't examined.", "Without the coupling, the valence edge isn't a threefold level that lies clear of the other bands, so it gets no split-off energy.", "The remaining notes are on the crystal's structure and ground state.", "Another structure of this formula, one from Alexandria in space group Immm, lies 12 meV per atom below the crystal."]}, "run_times": {"this_property": ["r²SCAN single point, 2 runs (6 atoms): 5 s (50 k-points) and 7 s (243 k-points) on 4 vCPUs (AMD EPYC).", "r²SCAN single point with band energies, 2 runs (6 atoms, 144 k-points): 6 s (bands at 3 k-points) and 12 s (bands at 69 k-points) on 4 vCPUs (AMD EPYC).", "r²SCAN+SOC single point with band energies (6 atoms, 72 k-points, with a search for the band edges over many further k-points): 8 s on 16 vCPUs (AMD EPYC).", "Together these used 4.1 vCPU-minutes."]}}